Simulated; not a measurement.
{"formula": "Cs5SbSe4Br2", "space_group": "Amm2", "property": "orbital make-up of the electronic states", "method": {"name": "r²SCAN+rVV10, with Löwdin's projections of the states", "program": "our DFT code", "known_error": "In our tests on 61 crystals, our DFT code and VASP agreed within 0.05 eV on a centre and 1 point on a share nine times in ten, but another choice of orbitals often changes a share by 10 to 60% of itself, and typically moves a centre by 0.1 eV, or by 0.3 for an early metal's d and 0.7 for a metal's p."}, "notes": ["Our DFT code projects the states on free atoms' orbitals, made orthogonal by Löwdin's method, and our own script averages over energy, so counts and shares are approximate.", "A shell's centre is the mean energy of the middle 80% of its filled states, over all its element's atoms, and its marks are the means around their 10% and 90% points. Its count includes its share of the bonds, so a formally empty shell has one too.", "Energies are from the valence-band top, and states are counted down to −17 eV. A shell may have gaps between its marks, so its centre is a mean and needn't be a level. Weight in a distant band can pull a mark far out, and the centre too.", "The shares of the highest filled and the lowest empty state are means over any states that are degenerate with them. Those within 0.3 eV can differ, since a flatter band nearby can outweigh that state.", "The rest of the states lies in shells that aren't named, such as most elements' outer s, or in no orbital, as between the atoms. Most metals' empty p shells aren't projected on, so their neighbours' counts and shares take in part of that weight.", "The empty d shell of Cs isn't projected on, so the other atoms' shares take in part of that weight.", "These states are calculated without spin–orbit coupling, which would split Br 4p, Cs 5p, Sb 5p and Se 4p.", "The remaining notes are on the crystal's structure and ground state.", "The gap in r²SCAN+rVV10 is typically 20 to 30% too narrow, by our tests."], "values": {"filled_shells": {"Cs 5p": {"electrons_per_atom": 6.0, "centre_eV": -7.84, "lower_mark_eV": -8.1, "upper_mark_eV": -7.6}, "Sb 5s": {"electrons_per_atom": 1.4, "centre_eV": -9.86, "lower_mark_eV": -13.1, "upper_mark_eV": -7.2}, "Sb 5p": {"electrons_per_atom": 2.6, "centre_eV": null, "lower_mark_eV": null, "upper_mark_eV": -2.9}, "Se 4p": {"electrons_per_atom": 4.9, "centre_eV": -1.0, "lower_mark_eV": null, "upper_mark_eV": -0.2}, "Br 4p": {"electrons_per_atom": 5.8, "centre_eV": -1.75, "lower_mark_eV": -2.0, "upper_mark_eV": -1.4}}, "shares_within_0.3_eV_of_the_valence_band_top_percent": {"Se 4p": 96, "the rest": 3}, "shares_within_0.3_eV_of_the_conduction_band_bottom_percent": {"Se 4p": 62, "Sb 5s": 24, "the rest": 13}, "shares_of_the_highest_filled_state_percent": {"Se 4p": 97, "Br 4p": 1, "the rest": 2}, "shares_of_the_lowest_empty_state_percent": {"Se 4p": 61, "Sb 5s": 25, "Br 4p": 1, "the rest": 13}}, "structure": {"cell": {"a": 10.875, "b": 11.534, "c": 8.524}, "sites": [["Cs", "2a", 0, 0, 0], ["Cs", "8f", 0.2599, 0.1882, 0.4893], ["Sb", "2b", 0.5, 0, 0.9602], ["Se", "4c", 0.3122, 0, 0.1274], ["Se", "4e", 0.5, 0.1721, 0.786], ["Br", "4d", 0, 0.2411, 0.7407]], "relaxed_in": "r²SCAN+rVV10", "starting_structure": "a calculated one from the Alexandria database"}, "ground_state": {"method": "r²SCAN+rVV10", "program": "our DFT code", "energy_above_hull_meV_per_atom": 75, "magnetic_order": "none"}, "notes_on_the_results": {"notes": ["Part of Sb 5p lies far down, among the s bands, which pull its lower mark down to −11.6 eV, and can pull its centre too, which comes out at −4.66 eV, so neither is given as a value.", "Part of Se 4p lies far down, among the s bands, which pull its lower mark down to −3.8 eV, so that isn't given as a value.", "The highest energy at which Cs 5p holds most of the states is −7.54 eV, and the next band begins 0.15 eV above that."]}, "run_times": {"this_property": ["Our DFT code, r²SCAN+rVV10 single point with density of states (12 atoms, 48 k-points, 320-point k-mesh for the density of states): 69 s on 16 vCPUs (Intel Xeon)."]}}